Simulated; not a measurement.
{"formula": "Ti3Rh2Zn", "space_group": "P4/mmm", "property": "orbital make-up of the electronic states", "method": {"name": "r²SCAN, with Löwdin's projections of the states", "program": "our DFT code", "known_error": "In our tests on 61 crystals, our DFT code and VASP agreed within 0.05 eV on a centre and 1 point on a share nine times in ten, but another choice of orbitals often changes a share by 10 to 60% of itself, and typically moves a centre by 0.1 eV, or by 0.3 for an early metal's d and 0.7 for a metal's p."}, "notes": ["Our DFT code projects the states on free atoms' orbitals, made orthogonal by Löwdin's method, and our own script averages over energy, so counts and shares are approximate.", "A shell's centre is the mean energy of the middle 80% of its filled states, over all its element's atoms, and its marks are the means around their 10% and 90% points. Its count includes its share of the bonds, so a formally empty shell has one too.", "In our tests against measurement (in arXiv:1505.05245 and arXiv:2007.11150), r²SCAN put the d states of Zn and Cd 1.6 to 3.2 eV too high.", "Energies are from the Fermi level, and states are counted down to −12 eV, or −17 for Ti 3d and Zn 3d. A shell may have gaps between its marks, so its centre is a mean and needn't be a level. Weight in a distant band can pull a mark far out, and the centre too.", "Densities of states are of both spins, and are converged to about 5%, except beside narrow peaks and in dips. Those at the Fermi level are averaged over about 0.1 eV, so beside a steep edge they take in its tail.", "The rest of the states lies in shells that aren't named, such as most elements' outer s, or in no orbital, as between the atoms. Most metals' empty p shells aren't projected on, so their neighbours' counts and shares take in part of that weight."], "structure": {"cell": {"a": 3.154, "c": 8.986}, "sites": [["Ti", "1a", 0, 0, 0], ["Ti", "2g", 0, 0, 0.3287], ["Rh", "2h", 0.5, 0.5, 0.1668], ["Zn", "1d", 0.5, 0.5, 0.5]], "relaxed_in": "r²SCAN", "starting_structure": "a calculated one from the Alexandria database"}, "values": {"filled_shells": {"Ti 3d": {"electrons_per_atom": 2.9, "centre_eV": -2.35, "lower_mark_eV": -4.8, "upper_mark_eV": -0.4}, "Rh 4d": {"electrons_per_atom": 8.3, "centre_eV": -3.58, "lower_mark_eV": -4.9, "upper_mark_eV": -1.9}, "Zn 3d": {"electrons_per_atom": 9.9, "centre_eV": -7.53, "lower_mark_eV": -7.7, "upper_mark_eV": -7.3}}, "states_at_the_fermi_level_per_eV_per_atom": 0.94, "mean_states_per_eV_per_atom_in_ranges_from_the_fermi_level": {"−1.5 to 0 eV": 0.62, "−0.3 to 0 eV": 0.76, "0 to 0.3 eV": 1.1, "0 to 1.5 eV": 1.52}, "shares_at_the_fermi_level_percent": {"Ti 3d": 64, "Rh 4d": 24, "the rest": 11}, "states_at_the_fermi_level_per_eV_per_atom_of_its_element": {"Ti 3d": 1.21, "Rh 4d": 0.69, "Zn 3d": 0.017}}, "ground_state": {"method": "r²SCAN", "program": "our DFT code", "energy_above_hull_meV_per_atom": 71, "magnetic_order": "none"}, "notes_on_the_results": {"notes": ["Within 1.5 eV of the Fermi level the density of states, per eV and atom and averaged over about 0.1 eV, is highest (2.03) at +0.50 eV. Within 1.5 eV of the Fermi level it is lowest (0.44) at −0.45 eV."]}, "run_times": {"this_property": ["Our DFT code, r²SCAN single point with density of states (6 atoms, 484 k-points, 3,528-point k-mesh for the density of states): 33 s on 4 vCPUs (AMD EPYC)."]}}